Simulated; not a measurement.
{"formula": "MgAgAu4", "space_group": "C2/m", "property": "surface energy and work function", "of": {"face": "(0 1 0)", "termination": "2 Au, with MgAg at 1.45 Å beneath it as cut"}, "method": {"name": "r²SCAN on a slab", "program": "dft", "known_error": "In our r²SCAN tests, work functions were 0.2 eV too low on average and up to 0.7 (37 faces of 16 crystals), and five elements' mean surface energies within 21% of measurement; compounds' are untested."}, "notes": ["The surface stress is rough: in our test on one face of a metal, it went from 0.8 to 1.9 N/m with the mesh and the thickness.", "The cut breaks 33.7 Au–Au (2.91 to 2.93 Å), 8.4 Ag–Au (2.96 Å) and 8.4 Mg–Au (2.94 Å) bonds per nm², for the two new faces together.", "The slab is bare and stoichiometric. A learned potential (PET-OMat) chose its cut and starting positions, from which r²SCAN relaxed it. A reconstruction may have been missed, and no other thickness was tried.", "The values leave out spin–orbit coupling."], "values": {"surface_energy_J_per_m2": 1.09, "work_function_eV": 4.76, "tensile_surface_stress_averaged_over_directions_N_per_m": 1.2, "outer_atoms_move_out_from_slab_middle_A": {"Au": -0.09}}, "structure": {"cell": {"a": 5.008, "b": 8.787, "c": 5.016, "beta": 108.99}, "sites": [["Mg", "2a", 0, 0, 0], ["Ag", "2d", 0, 0.5, 0.5], ["Au", "4g", 0, 0.3342, 0], ["Au", "4h", 0, 0.1631, 0.5]], "relaxed_in": "r²SCAN", "starting_structure": "a calculated one from the Alexandria database", "slab": {"atoms": 24, "thickness_A": 17.6, "surface_cell": {"a": 5.02, "b": 5.01, "gamma": 71.0}}}, "ground_state": {"method": "r²SCAN", "program": "dft", "energy_above_hull_meV_per_atom": 35, "magnetic_order": "none"}, "run_times": {"this_property": ["The learned potential PET-OMat, first guess at the structure, which DFT may not use (6 atoms): 12 s on 4 vCPUs (AMD EPYC).", "The learned potential PET-OMat, screening and relaxations of candidate slabs, 4 runs (at most 112 atoms): from 35 s (1 face) to 2.5 min (14 faces) on 16 vCPUs (AMD EPYC), summing to 4.5 min.", "r²SCAN relaxation in a fixed cell, 5 runs (cell with vacuum): from 21 s (18 atoms, 64 k-points, 3 steps) to 4.7 min (48 atoms, 30 k-points, 4 steps) on 16 vCPUs, summing to 8.1 min.", "r²SCAN single point, 10 runs: from 9 s (6 atoms, 1,694 k-points) to 3.1 min (48 atoms, 72 k-points, cell with vacuum) on 16 vCPUs, summing to 10 min.", "Together these used 6.1 vCPU-hours.", "These runs were for 5 cuts of its faces together."]}}